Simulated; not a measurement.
{"formula": "BaCu3Zn9", "space_group": "C2/m", "property": "orbital make-up of the electronic states", "method": {"name": "r²SCAN, with Löwdin's projections of the states", "program": "our DFT code", "known_error": "In our tests on 61 crystals, our DFT code and VASP agreed within 0.05 eV on a centre and 1 point on a share nine times in ten, but another choice of orbitals often changes a share by 10 to 60% of itself, and typically moves a centre by 0.1 eV, or by 0.3 for an early metal's d and 0.7 for a metal's p."}, "notes": ["Our DFT code projects the states on free atoms' orbitals, made orthogonal by Löwdin's method, and our own script averages over energy, so counts and shares are approximate.", "A shell's centre is the mean energy of the middle 80% of its filled states, over all its element's atoms, and its marks are the means around their 10% and 90% points. Its count includes its share of the bonds, so a formally empty shell has one too.", "In our tests against measurement (in arXiv:1505.05245 and arXiv:2007.11150), r²SCAN put the d states of Zn and Cd 1.6 to 3.2 eV too high.", "Energies are from the Fermi level, and states are counted down to −12 eV, or −17 for Ba 5p and Zn 3d. A shell may have gaps between its marks, so its centre is a mean and needn't be a level. Weight in a distant band can pull a mark far out, and the centre too.", "Densities of states are of both spins, and are converged to about 5%, except beside narrow peaks and in dips. Those at the Fermi level are averaged over about 0.1 eV, so beside a steep edge they take in its tail.", "The empty d shell of Ba is projected on for the shares, and not for the counts.", "The d shell of Ba is wide enough to take in part of the neighbours' states, so its weight at the Fermi level can be too high.", "These states are calculated without spin–orbit coupling, which would split Ba 5p."], "caution": "Some of these results are doubtful; see the notes after them.", "structure": {"cell": {"a": 4.919, "b": 13.086, "c": 6.752, "beta": 108.32}, "sites": [["Ba", "2a", 0, 0, 0], ["Cu", "2c", 0, 0, 0.5], ["Cu", "4e", 0.25, 0.25, 0], ["Zn", "2d", 0, 0.5, 0.5], ["Zn", "8j", 0.1083, 0.3747, 0.2396], ["Zn", "8j", 0.1502, 0.1793, 0.3528]], "relaxed_in": "r²SCAN", "starting_structure": "a calculated one from the Alexandria database"}, "values": {"filled_shells": {"Ba 5p": {"electrons_per_atom": 6.0, "centre_eV": -13.13, "lower_mark_eV": -13.2, "upper_mark_eV": -12.0}, "Cu 3d": {"electrons_per_atom": 9.8, "centre_eV": -3.22, "lower_mark_eV": -4.1, "upper_mark_eV": -2.4}, "Zn 3d": {"electrons_per_atom": 10.0, "centre_eV": -7.57, "lower_mark_eV": -8.1, "upper_mark_eV": -7.1}}, "states_at_the_fermi_level_per_eV_per_atom": 0.39, "mean_states_per_eV_per_atom_in_ranges_from_the_fermi_level": {"−1.5 to 0 eV": 0.37, "−0.3 to 0 eV": 0.42, "0 to 0.3 eV": 0.35, "0 to 1.5 eV": 0.27}, "shares_at_the_fermi_level_percent": {"Ba 5d": 27, "Cu 3d": 7, "Zn 3d": 1, "the rest": 65}, "states_at_the_fermi_level_per_eV_per_atom_of_its_element": {"Ba 5d": 1.36, "Cu 3d": 0.11, "Zn 3d": 0.008}}, "ground_state": {"method": "r²SCAN", "program": "our DFT code", "energy_above_hull_meV_per_atom": 99, "magnetic_order": "none"}, "notes_on_the_results": {"notes": ["Within 1.5 eV of the Fermi level the density of states, per eV and atom and averaged over about 0.1 eV, is highest (0.42) at −0.10 eV. Within 1.5 eV of the Fermi level it is lowest (0.18) at +0.70 eV.", "The rest of the states lies in shells that aren't named, such as most elements' outer s, or in no orbital, as between the atoms. At the Fermi level it is so large that the named shells are a poor description. Most metals' empty p shells aren't projected on, so their neighbours' counts and shares take in part of that weight."]}, "run_times": {"this_property": ["Our DFT code, r²SCAN single point with density of states, 2 runs (13 atoms, 384 k-points, 2,250-point k-mesh for the density of states): 56 s to 2.0 min each on 16 vCPUs.", "Of these, the runs added for the analysis of the shells (methods run: r²SCAN) used 32 vCPU-minutes.", "Of these, the runs added for the analysis of the Fermi level (methods run: r²SCAN) used 15 vCPU-minutes.", "A calculation may also rest on runs that weren't added for it."]}}